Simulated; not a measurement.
{"formula": "ScCrF6", "space_group": "Fm-3m", "property": "surface energy and band edges", "of": {"face": "(1 1 1)", "termination": "half a plane of Cr, with 3 F at 1.10 Å beneath it as cut"}, "method": {"name": "r²SCAN+U (U = 1 eV on Cr) on a slab, with HSE06 for the band edges that are marked so", "program": "dft", "known_error": "Magnets with a gap are untested, and on ten faces of other crystals ionisation energies were on average 0.8 eV too low in r²SCAN and 0.4 eV off in HSE06, and up to 1.7 and 1.1 too low. No slab in those tests had a U."}, "notes": ["The slab was started in the crystal's magnetic order, and no other was tried at the face.", "The band edges are the crystal's own, and leave out the face's states in the gap.", "The moments are sizes, for each element's outermost atoms, however deep those lie. Each is within a sphere whose radius is about 0.4 of its atom's shortest bond, so a change in that bond at the face changes the value by that alone.", "The cut leaves half of one plane on each side, and a face that ends in a whole plane can have very different values.", "The cut breaks 11.3 Cr–F (1.91 Å) bonds per nm², for the two new faces together.", "With a U, the d or f electrons at a face may have several states, and no other was sought.", "The slab is bare and stoichiometric. A learned potential (PET-OMat) chose its cut and starting positions, from which r²SCAN+U relaxed it, with its middle held. A reconstruction may have been missed.", "The remaining notes are on the crystal's structure and ground state.", "In our tests on five chlorides and bromides, the gap in r²SCAN with a U was up to 1.5 eV too narrow. We have tested no fluoride, whose gap may be several eV too narrow.", "r²SCAN+U can choose the wrong magnetic order, or give one to a crystal that really has none."], "caution": "Some of these results are doubtful; see the notes after them.", "values": {"surface_energy_J_per_m2": 0.95, "ionisation_energy_eV": 8.82, "electron_affinity_eV": 5.06, "ionisation_energy_hse06_eV": 10.09, "electron_affinity_hse06_eV": 4.55, "gap_at_face_eV": 2.59, "empty_surface_states_below_conduction_bottom_eV": 1.17, "tensile_surface_stress_averaged_over_directions_N_per_m": 1.3, "outer_atoms_move_out_from_slab_middle_A": {"Cr": -2.31}, "moment_within_spheres_of_topmost_atoms_μB": {"Cr": 2.33}, "their_moment_within_spheres_in_the_crystal_μB": {"Cr": 2.4}}, "structure": {"cell": {"a": 7.832}, "sites": [["Sc", "4a", 0, 0, 0], ["Cr", "4b", 0.5, 0.5, 0.5], ["F", "24e", 0.2567, 0, 0]], "relaxed_in": "r²SCAN+U (U = 1 eV on Cr)", "starting_structure": "a calculated one, made by putting other elements into a structure from the Materials Project or the Crystallography Open Database and relaxing it with the learned potential PET-OMat", "slab": {"atoms": 160, "thickness_A": 22.6, "surface_cell": {"a": 9.59, "b": 11.08, "gamma": 90.0}}}, "ground_state": {"method": "r²SCAN+U", "program": "dft", "energy_above_hull_meV_per_atom": 7, "magnetic_order": "antiferromagnetic"}, "notes_on_the_results": {"notes": ["Relaxing forms new Cr–F bonds of 1.92 Å in place of severed ones, and doubles the face's cell.", "It moves F atoms by up to 2.7 Å, so the values are of a face that has rearranged, and may no longer end as it was cut.", "The remaining notes are on the crystal's structure and ground state.", "The crystal lies 7 meV per atom above another structure of this formula, one from our own calculations in space group R-3."]}, "run_times": {"this_property": ["The learned potential PET-OMat, first guess at the structure, which DFT may not use (16 atoms): 9 s on 4 vCPUs (AMD EPYC).", "The learned potential PET-OMat, screening and relaxations of candidate slabs, 3 runs (at most 96 atoms): from 2.2 min (1 face) to 9.0 min (8 faces) on 16 vCPUs, summing to 19 min.", "r²SCAN+U relaxation in a fixed cell, 8 runs (spin-polarised, cell with vacuum): from 17 s (32 atoms, 9 k-points, 4 steps) to 5.1 min (160 atoms, 4 k-points, 6 steps) on 16 vCPUs, summing to 12 min.", "r²SCAN+U single point, 6 runs (spin-polarised): from 13 s (16 atoms, 4×4×4 k-mesh) to 48 s (32 atoms, 16 k-points, cell with vacuum) on 4 vCPUs, summing to 3.1 min.", "r²SCAN+U single point, 9 runs (spin-polarised): from 8 s (32 atoms, 36 k-points) to 4.3 min (160 atoms, 6 k-points, cell with vacuum) on 16 vCPUs (AMD EPYC), summing to 9.7 min.", "r²SCAN+U single point with band energies, 4 runs (spin-polarised, cell with vacuum): from 49 s (48 atoms, 16 k-points, bands at 17 k-points) to 10 min (160 atoms, 6 k-points, bands at 14 k-points) on 16 vCPUs (AMD EPYC), summing to 13 min.", "r²SCAN+U single point with band energies (16 atoms, 32 k-points, bands at 1 k-point, spin-polarised): 9 s on 4 vCPUs (AMD EPYC).", "HSE06 single point with band energies (16 atoms, 32 k-points, bands at 1 k-point, spin-polarised): 22 s on 16 vCPUs (AMD EPYC).", "HSE06 single point, 4 runs (spin-polarised, cell with vacuum): from 56 s (32 atoms, 9 k-points) to 10 min (96 atoms, 4 k-points) on 16 vCPUs, summing to 15 min.", "Together these used 19 vCPU-hours.", "These runs were for 4 cuts of its faces together."]}}